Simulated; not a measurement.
{"formula": "C17H15NO2S", "space_group": "P-1", "property": "Bader charges", "method": {"name": "r²SCAN+rVV10, with Bader's analysis of the density", "program": "our DFT code", "known_error": "In our tests on over 100 crystals, our DFT code's and VASP's mean charges of an element differed by 0.01 e in the median, and by about 0.3 e at most, in perchlorates, where our DFT code's match a calculation with all the electrons."}, "notes": ["Sites are numbered by element in the order of the structure's list, and are given only where an element's atoms differ by 0.05 e or more.", "A Bader charge is not an oxidation state: in a salt it's usually smaller, and in an alloy it also counts how the atoms share the space.", "Our own script averages the atoms' charges, and gives any maximum of the density on a bond between two like atoms of a non-metal or metalloid to those atoms.", "The remaining notes are on the crystal's structure and ground state.", "In a crystal of molecules, the gap in r²SCAN+rVV10 was typically 35 to 45% narrower than by G₀W₀ in our tests."], "values": {"mean_charges_e": {"C": 0.14, "H": 0.09, "O": -1.2, "N": -1.35, "S": 0.15}, "charges_of_unlike_sites_e": {"C1": 0.0, "C2": -0.04, "C3": -0.18, "C4": -0.04, "C5": 0.02, "C6": -0.01, "C7": -0.04, "C8": 0.5, "C9": 1.49, "C10": -0.02, "C11": -0.15, "C12": -0.02, "C13": -0.01, "C14": -0.02, "C15": 0.46, "C16": -0.02, "C17": 0.4, "H1": 0.08, "H2": 0.04, "H3": 0.07, "H4": 0.04, "H5": 0.06, "H6": 0.06, "H7": 0.05, "H8": 0.06, "H9": 0.06, "H10": 0.06, "H11": 0.02, "H12": 0.07, "H13": 0.08, "H14": 0.51, "H15": 0.05, "O1": -1.23, "O2": -1.17}, "mean_basin_volumes_Å3": {"C": 10.1, "H": 6.3, "O": 15.2, "N": 13.8, "S": 26.1}}, "structure": {"cell": {"a": 7.572, "b": 9.371, "c": 10.631, "alpha": 77.4, "beta": 72.17, "gamma": 80.77}, "sites": [["C", "2i", -0.0006, 0.1615, 0.3881], ["C", "2i", 0.0461, 0.0882, 0.2801], ["C", "2i", 0.0679, 0.4631, 0.3093], ["C", "2i", 0.0897, 0.958, 0.7616], ["C", "2i", 0.1457, 0.2128, 0.4315], ["C", "2i", 0.1717, 0.3745, 0.3822], ["C", "2i", 0.1896, 0.8124, 0.5446], ["C", "2i", 0.2772, 0.9305, 0.693], ["C", "2i", 0.3071, 0.4291, 0.4316], ["C", "2i", 0.3266, 0.8574, 0.5839], ["C", "2i", 0.3263, 0.6424, 0.1493], ["C", "2i", 0.2991, 0.3476, 0.9953], ["C", "2i", 0.348, 0.4121, 0.8607], ["C", "2i", 0.3763, 0.7039, 0.0132], ["C", "2i", 0.3741, 0.0739, 0.8137], ["C", "2i", 0.4372, 0.2898, 0.0588], ["C", "2i", 0.4649, 0.5826, 0.2128], ["H", "2i", 0.043, 0.5814, 0.7101], ["H", "2i", 0.048, 0.0171, 0.8446], ["H", "2i", 0.1122, 0.1921, 0.5411], ["H", "2i", 0.1919, 0.0644, 0.2275], ["H", "2i", 0.1532, 0.3431, 0.0509], ["H", "2i", 0.2289, 0.7574, 0.4586], ["H", "2i", 0.2795, 0.1484, 0.3964], ["H", "2i", 0.2418, 0.4567, 0.8099], ["H", "2i", 0.2677, 0.7464, 0.9639], ["H", "2i", 0.2896, 0.1709, 0.7778], ["H", "2i", 0.2998, 0.0239, 0.9157], ["H", "2i", 0.4017, 0.2411, 0.1643], ["H", "2i", 0.4721, 0.8406, 0.5284], ["H", "2i", 0.5201, 0.5505, 0.3947], ["H", "2i", 0.5057, 0.1053, 0.815], ["O", "2i", 0.3127, 0.3824, 0.5493], ["O", "2i", 0.4206, 0.9724, 0.7238], ["N", "2i", 0.4257, 0.527, 0.3514], ["S", "2i", 0.0877, 0.65, 0.2408]], "relaxed_in": "r²SCAN+rVV10", "starting_structure": "a measured one from the Crystallography Open Database"}, "ground_state": {"method": "r²SCAN+rVV10", "program": "our DFT code", "energy_above_hull_meV_per_atom": 208, "magnetic_order": "none"}, "notes_on_the_results": {"notes": ["The basins leave out 3% of the cell, where the density is under 0.001 electrons per bohr³.", "The remaining notes are on the crystal's structure and ground state.", "Its volume ends 7% smaller than in the measured structure from which it began. The calculation leaves out thermal and zero-point expansion."]}, "run_times": {"this_property": ["Our DFT code, r²SCAN+rVV10 single point with Bader charges (72 atoms, 60 k-points): 49 s on 16 vCPUs (Intel Xeon)."]}}